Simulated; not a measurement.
{"series": "H, at the vacancy that O203 leaves in a stack of SiO₂ on Si(001) (model 3), and in stacks of the same bonding, by the channel's share of Ge", "what_changes": "the channel's share of Ge", "about": "These values are gathered from the members' own records, and the series may have further members that aren't given here. A pair of members is compared in the methods that have both. The methods disagree on it if two put it in opposite orders, each by more than any stated margin, and it's otherwise too close to tell if one is within that margin. Signs are counted likewise. A percentage is null where the mean size is within the margin. Agreement between methods doesn't show that they're right.", "quantities": [{"quantity": "the binding energy against the free atoms or radicals, in eV, with the Fermi level at mid-gap in the material that each member names", "methods_and_checks": [{"for": ["25%: a vacancy of O, with Si₀.₇₅Ge₀.₂₅"], "about": "Plane-wave PAW DFT, with waves that fade out about a cutoff of 510 eV and end at 561, the one k-point (¼, ¼, ¼) and 0.01 eV of Gaussian smearing. The meta-GGA r²SCAN and the screened hybrid HSE06 each relaxed all the atoms, at a fixed lattice. The learned potential PET-MAD proposed the forms. Each defect is in its lowest held charge, and a group such as OH is whole unless a note says otherwise. A layer's band edges are calculated apart, in the same functional on a k-mesh, and lined up by the potential at its inner atoms. They are the bulk material's, and lack a thin layer's confinement, though a monolayer's are those of the lone sheet. A crystal's have r²SCAN's shift from spin–orbit coupling, which nothing else has, and a glass's lie in the tails of its bands. Against 10 measured activation energies of H₂'s reaction with dangling bonds and of the H's loss, with zero-point terms, HSE06 was 0.35 eV off on average (16% of their size). That missed our marks, but beat predicting no change between like cases. The others' mean misses were: HISS 0.36 eV (17%), r²SCAN 0.39 eV (18%). At the Si and Ge of a channel, its barriers counted from H₂ in the gas were on average 0.33 eV too low (21%), and its energies to free an H atom 0.48 eV too high (18%). Some of the measured barriers count from H₂ dissolved in the oxide, which could move that first error by 0.1 eV (6%) either way. Those are all in Si, SiGe, SiC or SiO₂, and no other material's, passivant's or step's energy was checked. r²SCAN's anharmonic X–H stretches were on average 2.6% from 12 measured ones, some of them on free surfaces. That failed our check, as it did no better between like cases than predicting no change. Against 10 measured levels of dangling bonds at Si and SiC under SiO₂, HSE06 was 0.58 eV off on average (28% of the gap). That failed our check, as it did no better between like cases than predicting no change. On Si its +1/0 levels were on average 0.31 eV too low (28%), and its 0/−1 levels 0.13 eV too high (12%). On SiC those of a C adatom over a second-layer C, which may not be the measured centre, were 2.01 eV too high (62%). Against 46 measured levels of main-group defects in bulk crystals, placed in the middle of such stacks' channels, HSE06 gave a value for 43, and was 0.13 eV off on average (7% of the gap). That missed our marks, but beat predicting no change between like cases. Against 24 measured levels of transition metals placed likewise, HSE06 was 0.18 eV off on average (13% of the gap). That passed our check. Against 9 measured levels in insulators, which are less surely assigned, HSE06 gave a value for 7, and was 0.54 eV off on average (8% of the insulator's calculated gap), mostly too low. That missed our marks, but beat predicting no change between like cases. Against 36 measured valence offsets at insulators, HSE06 was 0.73 eV off on average (36% of their size), mostly too low. That missed our marks, but beat predicting no change between like cases. HSE06's isotropic hyperfine couplings were a median of 22% from 9 measured ones. That missed our marks, but beat predicting no change between like cases. On SiO₂ on strained Si₀.₇₅Ge₀.₂₅(001): The disorder of so small a cell leaves a built-in field of about 0.5 V/nm in the film, in HSE06, which shifts its levels with depth. The alloy's order has two planes of pure Si and two of half Ge in turn, which a trend with depth will follow. The three planes beside interface 2 have no Ge."}, {"for": ["50%: a vacancy of O, with Si₀.₅Ge₀.₅"], "about": "Plane-wave PAW DFT, with waves that fade out about a cutoff of 510 eV and end at 561, the one k-point (¼, ¼, ¼) and 0.01 eV of Gaussian smearing. The meta-GGA r²SCAN and the screened hybrid HSE06 each relaxed all the atoms, at a fixed lattice. The learned potential PET-MAD proposed the forms. Each defect is in its lowest held charge, and a group such as OH is whole unless a note says otherwise. A layer's band edges are calculated apart, in the same functional on a k-mesh, and lined up by the potential at its inner atoms. They are the bulk material's, and lack a thin layer's confinement, though a monolayer's are those of the lone sheet. A crystal's have r²SCAN's shift from spin–orbit coupling, which nothing else has, and a glass's lie in the tails of its bands. Against 10 measured activation energies of H₂'s reaction with dangling bonds and of the H's loss, with zero-point terms, HSE06 was 0.35 eV off on average (16% of their size). That missed our marks, but beat predicting no change between like cases. The others' mean misses were: HISS 0.36 eV (17%), r²SCAN 0.39 eV (18%). At the Si and Ge of a channel, its barriers counted from H₂ in the gas were on average 0.33 eV too low (21%), and its energies to free an H atom 0.48 eV too high (18%). Some of the measured barriers count from H₂ dissolved in the oxide, which could move that first error by 0.1 eV (6%) either way. Those are all in Si, SiGe, SiC or SiO₂, and no other material's, passivant's or step's energy was checked. r²SCAN's anharmonic X–H stretches were on average 2.6% from 12 measured ones, some of them on free surfaces. That failed our check, as it did no better between like cases than predicting no change. Against 10 measured levels of dangling bonds at Si and SiC under SiO₂, HSE06 was 0.58 eV off on average (28% of the gap). That failed our check, as it did no better between like cases than predicting no change. On Si its +1/0 levels were on average 0.31 eV too low (28%), and its 0/−1 levels 0.13 eV too high (12%). On SiC those of a C adatom over a second-layer C, which may not be the measured centre, were 2.01 eV too high (62%). Against 46 measured levels of main-group defects in bulk crystals, placed in the middle of such stacks' channels, HSE06 gave a value for 43, and was 0.13 eV off on average (7% of the gap). That missed our marks, but beat predicting no change between like cases. Against 24 measured levels of transition metals placed likewise, HSE06 was 0.18 eV off on average (13% of the gap). That passed our check. Against 9 measured levels in insulators, which are less surely assigned, HSE06 gave a value for 7, and was 0.54 eV off on average (8% of the insulator's calculated gap), mostly too low. That missed our marks, but beat predicting no change between like cases. Against 36 measured valence offsets at insulators, HSE06 was 0.73 eV off on average (36% of their size), mostly too low. That missed our marks, but beat predicting no change between like cases. HSE06's isotropic hyperfine couplings were a median of 22% from 9 measured ones. That missed our marks, but beat predicting no change between like cases. For SiO₂ on strained Si₀.₅Ge₀.₅(001), the HSE06 barrier for electrons from Si₀.₅Ge₀.₅ into amorphous SiO₂, as a mean over its interfaces, is 0.70 eV (23%) under one laboratory's measurement. On SiO₂ on strained Si₀.₅Ge₀.₅(001): The disorder of so small a cell leaves a built-in field of about 0.5 V/nm in the film, in HSE06, which shifts its levels with depth."}], "members": [{"member": "25%: a vacancy of O, with Si₀.₇₅Ge₀.₂₅", "note": "With the passivant: In charge −1 the atoms ended in different forms in HSE06 and r²SCAN, so part of their difference is one of structure. With the passivant: In HSE06's charge −1 the defect's rebonding has left Si84 short of a bond, about 5 Å away and 3.5 Å into the Si₀.₇₅Ge₀.₂₅ from interface 1, strained Si₀.₇₅Ge₀.₂₅(001) under SiO₂. A carrier on such an atom counts as staying at the defect, but the place given and the model of the images don't follow it there. ", "HSE06": 1.38, "HISS": 1.49, "r²SCAN": 1.6}, {"member": "50%: a vacancy of O, with Si₀.₅Ge₀.₅", "note": "At mid-gap HSE06 has the charge 0 when bare, and −1 with the passivant.", "HSE06": 1.51, "HISS": 1.39, "r²SCAN": 1.79}], "agreement": {"margin": 0.05, "all methods": {"on_each_member's_sign": {"agree": 2, "disagree": 0}, "on_each_pair's_order": {"agree": 0, "disagree": 1}}, "HISS against HSE06": {"on_each_member's_sign": {"agree": 2, "disagree": 0}, "on_each_pair's_order": {"agree": 0, "disagree": 1}, "mean_difference": -0.005, "mean_absolute_difference_as_percent_of_the_mean_size": 8.0, "mean_absolute_difference_in_changes_between_members_as_percent_of_their_mean_size": 176.9}, "r²SCAN against HSE06": {"on_each_member's_sign": {"agree": 2, "disagree": 0}, "on_each_pair's_order": {"agree": 1, "disagree": 0}, "mean_difference": 0.25, "mean_absolute_difference_as_percent_of_the_mean_size": 17.3, "mean_absolute_difference_in_changes_between_members_as_percent_of_their_mean_size": 46.2}}}, {"quantity": "the energy that passivation takes up, in eV, with atoms exchanged with their elements and the Fermi level at mid-gap in the material that each member names", "methods_and_checks": [{"for": ["25%: a vacancy of O, with Si₀.₇₅Ge₀.₂₅"], "about": "Plane-wave PAW DFT, with waves that fade out about a cutoff of 510 eV and end at 561, the one k-point (¼, ¼, ¼) and 0.01 eV of Gaussian smearing. The meta-GGA r²SCAN and the screened hybrid HSE06 each relaxed all the atoms, at a fixed lattice. The learned potential PET-MAD proposed the forms. Each defect is in its lowest held charge, and a group such as OH is whole unless a note says otherwise. A layer's band edges are calculated apart, in the same functional on a k-mesh, and lined up by the potential at its inner atoms. They are the bulk material's, and lack a thin layer's confinement, though a monolayer's are those of the lone sheet. A crystal's have r²SCAN's shift from spin–orbit coupling, which nothing else has, and a glass's lie in the tails of its bands. Against 10 measured activation energies of H₂'s reaction with dangling bonds and of the H's loss, with zero-point terms, HSE06 was 0.35 eV off on average (16% of their size). That missed our marks, but beat predicting no change between like cases. The others' mean misses were: HISS 0.36 eV (17%), r²SCAN 0.39 eV (18%). At the Si and Ge of a channel, its barriers counted from H₂ in the gas were on average 0.33 eV too low (21%), and its energies to free an H atom 0.48 eV too high (18%). Some of the measured barriers count from H₂ dissolved in the oxide, which could move that first error by 0.1 eV (6%) either way. Those are all in Si, SiGe, SiC or SiO₂, and no other material's, passivant's or step's energy was checked. r²SCAN's anharmonic X–H stretches were on average 2.6% from 12 measured ones, some of them on free surfaces. That failed our check, as it did no better between like cases than predicting no change. Against 10 measured levels of dangling bonds at Si and SiC under SiO₂, HSE06 was 0.58 eV off on average (28% of the gap). That failed our check, as it did no better between like cases than predicting no change. On Si its +1/0 levels were on average 0.31 eV too low (28%), and its 0/−1 levels 0.13 eV too high (12%). On SiC those of a C adatom over a second-layer C, which may not be the measured centre, were 2.01 eV too high (62%). Against 46 measured levels of main-group defects in bulk crystals, placed in the middle of such stacks' channels, HSE06 gave a value for 43, and was 0.13 eV off on average (7% of the gap). That missed our marks, but beat predicting no change between like cases. Against 24 measured levels of transition metals placed likewise, HSE06 was 0.18 eV off on average (13% of the gap). That passed our check. Against 9 measured levels in insulators, which are less surely assigned, HSE06 gave a value for 7, and was 0.54 eV off on average (8% of the insulator's calculated gap), mostly too low. That missed our marks, but beat predicting no change between like cases. Against 36 measured valence offsets at insulators, HSE06 was 0.73 eV off on average (36% of their size), mostly too low. That missed our marks, but beat predicting no change between like cases. HSE06's isotropic hyperfine couplings were a median of 22% from 9 measured ones. That missed our marks, but beat predicting no change between like cases. On SiO₂ on strained Si₀.₇₅Ge₀.₂₅(001): The disorder of so small a cell leaves a built-in field of about 0.5 V/nm in the film, in HSE06, which shifts its levels with depth. The alloy's order has two planes of pure Si and two of half Ge in turn, which a trend with depth will follow. The three planes beside interface 2 have no Ge."}, {"for": ["50%: a vacancy of O, with Si₀.₅Ge₀.₅"], "about": "Plane-wave PAW DFT, with waves that fade out about a cutoff of 510 eV and end at 561, the one k-point (¼, ¼, ¼) and 0.01 eV of Gaussian smearing. The meta-GGA r²SCAN and the screened hybrid HSE06 each relaxed all the atoms, at a fixed lattice. The learned potential PET-MAD proposed the forms. Each defect is in its lowest held charge, and a group such as OH is whole unless a note says otherwise. A layer's band edges are calculated apart, in the same functional on a k-mesh, and lined up by the potential at its inner atoms. They are the bulk material's, and lack a thin layer's confinement, though a monolayer's are those of the lone sheet. A crystal's have r²SCAN's shift from spin–orbit coupling, which nothing else has, and a glass's lie in the tails of its bands. Against 10 measured activation energies of H₂'s reaction with dangling bonds and of the H's loss, with zero-point terms, HSE06 was 0.35 eV off on average (16% of their size). That missed our marks, but beat predicting no change between like cases. The others' mean misses were: HISS 0.36 eV (17%), r²SCAN 0.39 eV (18%). At the Si and Ge of a channel, its barriers counted from H₂ in the gas were on average 0.33 eV too low (21%), and its energies to free an H atom 0.48 eV too high (18%). Some of the measured barriers count from H₂ dissolved in the oxide, which could move that first error by 0.1 eV (6%) either way. Those are all in Si, SiGe, SiC or SiO₂, and no other material's, passivant's or step's energy was checked. r²SCAN's anharmonic X–H stretches were on average 2.6% from 12 measured ones, some of them on free surfaces. That failed our check, as it did no better between like cases than predicting no change. Against 10 measured levels of dangling bonds at Si and SiC under SiO₂, HSE06 was 0.58 eV off on average (28% of the gap). That failed our check, as it did no better between like cases than predicting no change. On Si its +1/0 levels were on average 0.31 eV too low (28%), and its 0/−1 levels 0.13 eV too high (12%). On SiC those of a C adatom over a second-layer C, which may not be the measured centre, were 2.01 eV too high (62%). Against 46 measured levels of main-group defects in bulk crystals, placed in the middle of such stacks' channels, HSE06 gave a value for 43, and was 0.13 eV off on average (7% of the gap). That missed our marks, but beat predicting no change between like cases. Against 24 measured levels of transition metals placed likewise, HSE06 was 0.18 eV off on average (13% of the gap). That passed our check. Against 9 measured levels in insulators, which are less surely assigned, HSE06 gave a value for 7, and was 0.54 eV off on average (8% of the insulator's calculated gap), mostly too low. That missed our marks, but beat predicting no change between like cases. Against 36 measured valence offsets at insulators, HSE06 was 0.73 eV off on average (36% of their size), mostly too low. That missed our marks, but beat predicting no change between like cases. HSE06's isotropic hyperfine couplings were a median of 22% from 9 measured ones. That missed our marks, but beat predicting no change between like cases. For SiO₂ on strained Si₀.₅Ge₀.₅(001), the HSE06 barrier for electrons from Si₀.₅Ge₀.₅ into amorphous SiO₂, as a mean over its interfaces, is 0.70 eV (23%) under one laboratory's measurement. On SiO₂ on strained Si₀.₅Ge₀.₅(001): The disorder of so small a cell leaves a built-in field of about 0.5 V/nm in the film, in HSE06, which shifts its levels with depth."}], "members": [{"member": "25%: a vacancy of O, with Si₀.₇₅Ge₀.₂₅", "note": "With the passivant: In charge −1 the atoms ended in different forms in HSE06 and r²SCAN, so part of their difference is one of structure. With the passivant: In HSE06's charge −1 the defect's rebonding has left Si84 short of a bond, about 5 Å away and 3.5 Å into the Si₀.₇₅Ge₀.₂₅ from interface 1, strained Si₀.₇₅Ge₀.₂₅(001) under SiO₂. A carrier on such an atom counts as staying at the defect, but the place given and the model of the images don't follow it there. ", "HSE06": 0.88, "HISS": 0.77, "r²SCAN": 0.73}, {"member": "50%: a vacancy of O, with Si₀.₅Ge₀.₅", "note": "At mid-gap HSE06 has the charge 0 when bare, and −1 with the passivant.", "HSE06": 0.76, "HISS": 0.87, "r²SCAN": 0.55}], "agreement": {"margin": 0.05, "all methods": {"on_each_member's_sign": {"agree": 2, "disagree": 0}, "on_each_pair's_order": {"agree": 0, "disagree": 1}}, "HISS against HSE06": {"on_each_member's_sign": {"agree": 2, "disagree": 0}, "on_each_pair's_order": {"agree": 0, "disagree": 1}, "mean_difference": 0.0, "mean_absolute_difference_as_percent_of_the_mean_size": 13.4, "mean_absolute_difference_in_changes_between_members_as_percent_of_their_mean_size": 183.3}, "r²SCAN against HSE06": {"on_each_member's_sign": {"agree": 2, "disagree": 0}, "on_each_pair's_order": {"agree": 1, "disagree": 0}, "mean_difference": -0.18, "mean_absolute_difference_as_percent_of_the_mean_size": 22.0, "mean_absolute_difference_in_changes_between_members_as_percent_of_their_mean_size": 50.0}}}, {"quantity": "the level +1/0 with the passivant, in eV over the valence edge of the material that each member names", "methods_and_checks": [{"for": ["25%: a vacancy of O, with Si₀.₇₅Ge₀.₂₅"], "about": "Plane-wave PAW DFT, with waves that fade out about a cutoff of 510 eV and end at 561, the one k-point (¼, ¼, ¼) and 0.01 eV of Gaussian smearing. The meta-GGA r²SCAN and the screened hybrid HSE06 each relaxed all the atoms, at a fixed lattice. The learned potential PET-MAD proposed the forms. Each defect is in its lowest held charge, and a group such as OH is whole unless a note says otherwise. A layer's band edges are calculated apart, in the same functional on a k-mesh, and lined up by the potential at its inner atoms. They are the bulk material's, and lack a thin layer's confinement, though a monolayer's are those of the lone sheet. A crystal's have r²SCAN's shift from spin–orbit coupling, which nothing else has, and a glass's lie in the tails of its bands. Against 10 measured activation energies of H₂'s reaction with dangling bonds and of the H's loss, with zero-point terms, HSE06 was 0.35 eV off on average (16% of their size). That missed our marks, but beat predicting no change between like cases. The others' mean misses were: HISS 0.36 eV (17%), r²SCAN 0.39 eV (18%). At the Si and Ge of a channel, its barriers counted from H₂ in the gas were on average 0.33 eV too low (21%), and its energies to free an H atom 0.48 eV too high (18%). Some of the measured barriers count from H₂ dissolved in the oxide, which could move that first error by 0.1 eV (6%) either way. Those are all in Si, SiGe, SiC or SiO₂, and no other material's, passivant's or step's energy was checked. r²SCAN's anharmonic X–H stretches were on average 2.6% from 12 measured ones, some of them on free surfaces. That failed our check, as it did no better between like cases than predicting no change. Against 10 measured levels of dangling bonds at Si and SiC under SiO₂, HSE06 was 0.58 eV off on average (28% of the gap). That failed our check, as it did no better between like cases than predicting no change. On Si its +1/0 levels were on average 0.31 eV too low (28%), and its 0/−1 levels 0.13 eV too high (12%). On SiC those of a C adatom over a second-layer C, which may not be the measured centre, were 2.01 eV too high (62%). Against 46 measured levels of main-group defects in bulk crystals, placed in the middle of such stacks' channels, HSE06 gave a value for 43, and was 0.13 eV off on average (7% of the gap). That missed our marks, but beat predicting no change between like cases. Against 24 measured levels of transition metals placed likewise, HSE06 was 0.18 eV off on average (13% of the gap). That passed our check. Against 9 measured levels in insulators, which are less surely assigned, HSE06 gave a value for 7, and was 0.54 eV off on average (8% of the insulator's calculated gap), mostly too low. That missed our marks, but beat predicting no change between like cases. Against 36 measured valence offsets at insulators, HSE06 was 0.73 eV off on average (36% of their size), mostly too low. That missed our marks, but beat predicting no change between like cases. HSE06's isotropic hyperfine couplings were a median of 22% from 9 measured ones. That missed our marks, but beat predicting no change between like cases. On SiO₂ on strained Si₀.₇₅Ge₀.₂₅(001): The disorder of so small a cell leaves a built-in field of about 0.5 V/nm in the film, in HSE06, which shifts its levels with depth. The alloy's order has two planes of pure Si and two of half Ge in turn, which a trend with depth will follow. The three planes beside interface 2 have no Ge."}, {"for": ["50%: a vacancy of O, with Si₀.₅Ge₀.₅"], "about": "Plane-wave PAW DFT, with waves that fade out about a cutoff of 510 eV and end at 561, the one k-point (¼, ¼, ¼) and 0.01 eV of Gaussian smearing. The meta-GGA r²SCAN and the screened hybrid HSE06 each relaxed all the atoms, at a fixed lattice. The learned potential PET-MAD proposed the forms. Each defect is in its lowest held charge, and a group such as OH is whole unless a note says otherwise. A layer's band edges are calculated apart, in the same functional on a k-mesh, and lined up by the potential at its inner atoms. They are the bulk material's, and lack a thin layer's confinement, though a monolayer's are those of the lone sheet. A crystal's have r²SCAN's shift from spin–orbit coupling, which nothing else has, and a glass's lie in the tails of its bands. Against 10 measured activation energies of H₂'s reaction with dangling bonds and of the H's loss, with zero-point terms, HSE06 was 0.35 eV off on average (16% of their size). That missed our marks, but beat predicting no change between like cases. The others' mean misses were: HISS 0.36 eV (17%), r²SCAN 0.39 eV (18%). At the Si and Ge of a channel, its barriers counted from H₂ in the gas were on average 0.33 eV too low (21%), and its energies to free an H atom 0.48 eV too high (18%). Some of the measured barriers count from H₂ dissolved in the oxide, which could move that first error by 0.1 eV (6%) either way. Those are all in Si, SiGe, SiC or SiO₂, and no other material's, passivant's or step's energy was checked. r²SCAN's anharmonic X–H stretches were on average 2.6% from 12 measured ones, some of them on free surfaces. That failed our check, as it did no better between like cases than predicting no change. Against 10 measured levels of dangling bonds at Si and SiC under SiO₂, HSE06 was 0.58 eV off on average (28% of the gap). That failed our check, as it did no better between like cases than predicting no change. On Si its +1/0 levels were on average 0.31 eV too low (28%), and its 0/−1 levels 0.13 eV too high (12%). On SiC those of a C adatom over a second-layer C, which may not be the measured centre, were 2.01 eV too high (62%). Against 46 measured levels of main-group defects in bulk crystals, placed in the middle of such stacks' channels, HSE06 gave a value for 43, and was 0.13 eV off on average (7% of the gap). That missed our marks, but beat predicting no change between like cases. Against 24 measured levels of transition metals placed likewise, HSE06 was 0.18 eV off on average (13% of the gap). That passed our check. Against 9 measured levels in insulators, which are less surely assigned, HSE06 gave a value for 7, and was 0.54 eV off on average (8% of the insulator's calculated gap), mostly too low. That missed our marks, but beat predicting no change between like cases. Against 36 measured valence offsets at insulators, HSE06 was 0.73 eV off on average (36% of their size), mostly too low. That missed our marks, but beat predicting no change between like cases. HSE06's isotropic hyperfine couplings were a median of 22% from 9 measured ones. That missed our marks, but beat predicting no change between like cases. For SiO₂ on strained Si₀.₅Ge₀.₅(001), the HSE06 barrier for electrons from Si₀.₅Ge₀.₅ into amorphous SiO₂, as a mean over its interfaces, is 0.70 eV (23%) under one laboratory's measurement. On SiO₂ on strained Si₀.₅Ge₀.₅(001): The disorder of so small a cell leaves a built-in field of about 0.5 V/nm in the film, in HSE06, which shifts its levels with depth."}], "members": [{"member": "25%: a vacancy of O, with Si₀.₇₅Ge₀.₂₅", "note": "With the passivant: In charge −1 the atoms ended in different forms in HSE06 and r²SCAN, so part of their difference is one of structure. With the passivant: In HSE06's charge −1 the defect's rebonding has left Si84 short of a bond, about 5 Å away and 3.5 Å into the Si₀.₇₅Ge₀.₂₅ from interface 1, strained Si₀.₇₅Ge₀.₂₅(001) under SiO₂. A carrier on such an atom counts as staying at the defect, but the place given and the model of the images don't follow it there. ", "HSE06": 0.39, "HISS": 0.49, "TASK": 0.11, "r²SCAN": 0.08}, {"member": "50%: a vacancy of O, with Si₀.₅Ge₀.₅", "HSE06": 0.21, "HISS": 0.38, "TASK": -0.06, "r²SCAN": -0.07}], "agreement": {"margin": 0.05, "HISS against HSE06": {"on_each_member's_sign": {"agree": 2, "disagree": 0}, "on_each_pair's_order": {"agree": 1, "disagree": 0}, "mean_difference": 0.135, "mean_absolute_difference_as_percent_of_the_mean_size": 45.0, "mean_absolute_difference_in_changes_between_members_as_percent_of_their_mean_size": 38.9}, "TASK against HSE06": {"on_each_member's_sign": {"agree": 1, "disagree": 1}, "on_each_pair's_order": {"agree": 1, "disagree": 0}, "mean_difference": -0.275, "mean_absolute_difference_as_percent_of_the_mean_size": 91.7, "mean_absolute_difference_in_changes_between_members_as_percent_of_their_mean_size": 5.6}, "r²SCAN against HSE06": {"on_each_member's_sign": {"agree": 1, "disagree": 1}, "on_each_pair's_order": {"agree": 1, "disagree": 0}, "mean_difference": -0.295, "mean_absolute_difference_as_percent_of_the_mean_size": 98.3, "mean_absolute_difference_in_changes_between_members_as_percent_of_their_mean_size": 16.7}}}, {"quantity": "the level 0/−1 with the passivant, in eV over the valence edge of the material that each member names", "methods_and_checks": [{"for": ["25%: a vacancy of O, with Si₀.₇₅Ge₀.₂₅"], "about": "Plane-wave PAW DFT, with waves that fade out about a cutoff of 510 eV and end at 561, the one k-point (¼, ¼, ¼) and 0.01 eV of Gaussian smearing. The meta-GGA r²SCAN and the screened hybrid HSE06 each relaxed all the atoms, at a fixed lattice. The learned potential PET-MAD proposed the forms. Each defect is in its lowest held charge, and a group such as OH is whole unless a note says otherwise. A layer's band edges are calculated apart, in the same functional on a k-mesh, and lined up by the potential at its inner atoms. They are the bulk material's, and lack a thin layer's confinement, though a monolayer's are those of the lone sheet. A crystal's have r²SCAN's shift from spin–orbit coupling, which nothing else has, and a glass's lie in the tails of its bands. Against 10 measured activation energies of H₂'s reaction with dangling bonds and of the H's loss, with zero-point terms, HSE06 was 0.35 eV off on average (16% of their size). That missed our marks, but beat predicting no change between like cases. The others' mean misses were: HISS 0.36 eV (17%), r²SCAN 0.39 eV (18%). At the Si and Ge of a channel, its barriers counted from H₂ in the gas were on average 0.33 eV too low (21%), and its energies to free an H atom 0.48 eV too high (18%). Some of the measured barriers count from H₂ dissolved in the oxide, which could move that first error by 0.1 eV (6%) either way. Those are all in Si, SiGe, SiC or SiO₂, and no other material's, passivant's or step's energy was checked. r²SCAN's anharmonic X–H stretches were on average 2.6% from 12 measured ones, some of them on free surfaces. That failed our check, as it did no better between like cases than predicting no change. Against 10 measured levels of dangling bonds at Si and SiC under SiO₂, HSE06 was 0.58 eV off on average (28% of the gap). That failed our check, as it did no better between like cases than predicting no change. On Si its +1/0 levels were on average 0.31 eV too low (28%), and its 0/−1 levels 0.13 eV too high (12%). On SiC those of a C adatom over a second-layer C, which may not be the measured centre, were 2.01 eV too high (62%). Against 46 measured levels of main-group defects in bulk crystals, placed in the middle of such stacks' channels, HSE06 gave a value for 43, and was 0.13 eV off on average (7% of the gap). That missed our marks, but beat predicting no change between like cases. Against 24 measured levels of transition metals placed likewise, HSE06 was 0.18 eV off on average (13% of the gap). That passed our check. Against 9 measured levels in insulators, which are less surely assigned, HSE06 gave a value for 7, and was 0.54 eV off on average (8% of the insulator's calculated gap), mostly too low. That missed our marks, but beat predicting no change between like cases. Against 36 measured valence offsets at insulators, HSE06 was 0.73 eV off on average (36% of their size), mostly too low. That missed our marks, but beat predicting no change between like cases. HSE06's isotropic hyperfine couplings were a median of 22% from 9 measured ones. That missed our marks, but beat predicting no change between like cases. On SiO₂ on strained Si₀.₇₅Ge₀.₂₅(001): The disorder of so small a cell leaves a built-in field of about 0.5 V/nm in the film, in HSE06, which shifts its levels with depth. The alloy's order has two planes of pure Si and two of half Ge in turn, which a trend with depth will follow. The three planes beside interface 2 have no Ge."}, {"for": ["50%: a vacancy of O, with Si₀.₅Ge₀.₅"], "about": "Plane-wave PAW DFT, with waves that fade out about a cutoff of 510 eV and end at 561, the one k-point (¼, ¼, ¼) and 0.01 eV of Gaussian smearing. The meta-GGA r²SCAN and the screened hybrid HSE06 each relaxed all the atoms, at a fixed lattice. The learned potential PET-MAD proposed the forms. Each defect is in its lowest held charge, and a group such as OH is whole unless a note says otherwise. A layer's band edges are calculated apart, in the same functional on a k-mesh, and lined up by the potential at its inner atoms. They are the bulk material's, and lack a thin layer's confinement, though a monolayer's are those of the lone sheet. A crystal's have r²SCAN's shift from spin–orbit coupling, which nothing else has, and a glass's lie in the tails of its bands. Against 10 measured activation energies of H₂'s reaction with dangling bonds and of the H's loss, with zero-point terms, HSE06 was 0.35 eV off on average (16% of their size). That missed our marks, but beat predicting no change between like cases. The others' mean misses were: HISS 0.36 eV (17%), r²SCAN 0.39 eV (18%). At the Si and Ge of a channel, its barriers counted from H₂ in the gas were on average 0.33 eV too low (21%), and its energies to free an H atom 0.48 eV too high (18%). Some of the measured barriers count from H₂ dissolved in the oxide, which could move that first error by 0.1 eV (6%) either way. Those are all in Si, SiGe, SiC or SiO₂, and no other material's, passivant's or step's energy was checked. r²SCAN's anharmonic X–H stretches were on average 2.6% from 12 measured ones, some of them on free surfaces. That failed our check, as it did no better between like cases than predicting no change. Against 10 measured levels of dangling bonds at Si and SiC under SiO₂, HSE06 was 0.58 eV off on average (28% of the gap). That failed our check, as it did no better between like cases than predicting no change. On Si its +1/0 levels were on average 0.31 eV too low (28%), and its 0/−1 levels 0.13 eV too high (12%). On SiC those of a C adatom over a second-layer C, which may not be the measured centre, were 2.01 eV too high (62%). Against 46 measured levels of main-group defects in bulk crystals, placed in the middle of such stacks' channels, HSE06 gave a value for 43, and was 0.13 eV off on average (7% of the gap). That missed our marks, but beat predicting no change between like cases. Against 24 measured levels of transition metals placed likewise, HSE06 was 0.18 eV off on average (13% of the gap). That passed our check. Against 9 measured levels in insulators, which are less surely assigned, HSE06 gave a value for 7, and was 0.54 eV off on average (8% of the insulator's calculated gap), mostly too low. That missed our marks, but beat predicting no change between like cases. Against 36 measured valence offsets at insulators, HSE06 was 0.73 eV off on average (36% of their size), mostly too low. That missed our marks, but beat predicting no change between like cases. HSE06's isotropic hyperfine couplings were a median of 22% from 9 measured ones. That missed our marks, but beat predicting no change between like cases. For SiO₂ on strained Si₀.₅Ge₀.₅(001), the HSE06 barrier for electrons from Si₀.₅Ge₀.₅ into amorphous SiO₂, as a mean over its interfaces, is 0.70 eV (23%) under one laboratory's measurement. On SiO₂ on strained Si₀.₅Ge₀.₅(001): The disorder of so small a cell leaves a built-in field of about 0.5 V/nm in the film, in HSE06, which shifts its levels with depth."}], "members": [{"member": "25%: a vacancy of O, with Si₀.₇₅Ge₀.₂₅", "note": "With the passivant: In charge −1 the atoms ended in different forms in HSE06 and r²SCAN, so part of their difference is one of structure. With the passivant: In HSE06's charge −1 the defect's rebonding has left Si84 short of a bond, about 5 Å away and 3.5 Å into the Si₀.₇₅Ge₀.₂₅ from interface 1, strained Si₀.₇₅Ge₀.₂₅(001) under SiO₂. A carrier on such an atom counts as staying at the defect, but the place given and the model of the images don't follow it there. ", "HSE06": 0.94, "HISS": 1.28, "TASK": 1.09, "r²SCAN": 0.69}, {"member": "50%: a vacancy of O, with Si₀.₅Ge₀.₅", "HSE06": 0.21, "HISS": 0.49, "TASK": 0.06, "r²SCAN": -0.02}], "agreement": {"margin": 0.05, "HISS against HSE06": {"on_each_member's_sign": {"agree": 2, "disagree": 0}, "on_each_pair's_order": {"agree": 1, "disagree": 0}, "mean_difference": 0.31, "mean_absolute_difference_as_percent_of_the_mean_size": 53.9, "mean_absolute_difference_in_changes_between_members_as_percent_of_their_mean_size": 8.2}, "TASK against HSE06": {"on_each_member's_sign": {"agree": 2, "disagree": 0}, "on_each_pair's_order": {"agree": 1, "disagree": 0}, "mean_difference": 0.0, "mean_absolute_difference_as_percent_of_the_mean_size": 26.1, "mean_absolute_difference_in_changes_between_members_as_percent_of_their_mean_size": 41.1}, "r²SCAN against HSE06": {"on_each_member's_sign": {"agree": 1, "disagree": 0, "too_close_to_tell": 1}, "on_each_pair's_order": {"agree": 1, "disagree": 0}, "mean_difference": -0.24, "mean_absolute_difference_as_percent_of_the_mean_size": 41.7, "mean_absolute_difference_in_changes_between_members_as_percent_of_their_mean_size": 2.7}}}]}